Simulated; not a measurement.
{"formula": "NaSr3IrO6", "space_group": "R-3c", "property": "relaxed structure and formation energy", "method": {"name": "r²SCAN", "program": "our DFT code", "known_error": "On oxides and halides in our tests, it missed measured formation enthalpies by 0.07 eV per atom and volumes by 1% on average. Its competing phases and elements may have used any of our builds. Put on one zero, their energies agreed within 0.13 meV per atom in nine of ten, but about one magnetic run in fifty ended in another state."}, "notes": ["A learned potential took the relaxation's first steps, and DFT finished it. No distortion of lower symmetry was looked for, except any that an order of spins or orbitals brings, so the crystal may be unstable against one.", "The values with spin–orbit coupling rest on a further run, with no atom moved and the spins started along c. All the others leave it out. In our tests on six compounds, our DFT code and VASP differed by 0.01 eV per atom on average in the coupling's effect on the formation energy.", "The hull is built from a list of measured and predicted phases of these elements, in the same method. Most of those were relaxed by a learned potential and then loosely by DFT, which in a few left the potential's cell as it was.", "In our tests the cohesive energies of 22 transition metals missed by 0.4 eV per atom on average, and a compound carries its elements' errors in proportion.", "The formation energy is relative to bcc Na, fcc Sr (ferromagnetic in r²SCAN, unlike the real metal; the moments lower that metal by about 8 meV per Sr atom), fcc Ir and O₂ molecules.", "Our list of phases has no other structure of this formula, so none was compared.", "Its gap is called direct or indirect in the zone of the magnetic cell, which is 4 times as large as the crystal's primitive cell and folds its bands.", "The magnetic orders were compared without spin–orbit coupling, which is strong on Ir, and can change which is lowest.", "r²SCAN can choose the wrong magnetic order, or give one to a crystal that really has none."], "caution": "Some of these results are doubtful; see the notes after them.", "values": {"formation_energy_eV_per_atom": -2.315, "energy_above_hull_meV_per_atom": 0, "cohesive_energy_eV_per_atom": 5.1, "band_gap_eV": 0.16, "gap_is_direct": false, "least_direct_gap_eV": 0.23, "density_g_per_cm3": 6.17, "volume_Å3_per_atom": 14.05, "magnetic_order": "antiferromagnetic", "kind_of_order_is_decided_in_this_method": false, "net_moment_μB_per_formula_unit": 0.0, "formation_energy_with_spin_orbit_eV_per_atom": -2.327, "band_gap_with_spin_orbit_eV": 0.2, "dimensions_of_bonding": 3, "is_polar": false, "nearest_neighbours_Å": {"Ir–O": 1.99, "Na–O": 2.37, "Sr–O": 2.53}, "neighbours": {"Na": "6 O at 2.37 Å [distorted NaO₆ trigonal prism]", "Sr": "8 O at 2.53 to 2.78 Å", "Ir": "6 O at 1.99 Å [IrO₆ octahedron]", "O": "1 Ir at 1.99 Å, 1 Na at 2.37 Å and 4 Sr at 2.53 to 2.78 Å"}, "shortest_distances_of_other_pairs_Å": {"Na–Ir": 2.88, "Sr–Ir": 3.25, "Na–Sr": 3.45, "Sr–Sr": 3.65}, "lowest_mixture_of_other_formulas": [{"formula": "Sr4IrO6", "space_group": "R-3c", "share_of_atoms": 0.333, "formation_energy_eV_per_atom": -2.502, "structure_is_from": "the Materials Project"}, {"formula": "Sr3IrO6", "space_group": "P1", "share_of_atoms": 0.303, "formation_energy_eV_per_atom": -2.306, "structure_is_by_analogy": true}, {"formula": "Na3IrO4", "space_group": "C2/m", "share_of_atoms": 0.242, "formation_energy_eV_per_atom": -1.464, "structure_is_from": "our own calculations"}, {"formula": "SrO", "space_group": "Fm-3m", "share_of_atoms": 0.121, "formation_energy_eV_per_atom": -2.976, "structure_is_from": "the Materials Project"}], "energy_above_that_mixture_meV_per_atom": -66}, "measured": ["Measured at an unlisted temperature: a = 9.636 Å and c = 11.556 Å (Zeitschrift für Naturforschung B 51, 225, 1996; COD 2002756). The relaxed volume is 0.2% smaller. In the measured cell, the relaxed fractional coordinates put every atom within 0.03 Å of its measured place.", "Measurements find no magnetic order (quoted by Bhowal and Dasgupta, arXiv:2108.04158, 2021).", "Measured: volume 14.08 Å³/atom (diffraction)."], "structure": {"cell": {"a": 9.638, "c": 11.53}, "sites": [["Na", "6a", 0, 0, 0.25], ["Sr", "18e", 0.3581, 0, 0.25], ["Ir", "6b", 0, 0, 0], ["O", "36f", 0.0228, 0.1783, 0.3998]], "relaxed_in": "r²SCAN", "before_relaxation": {"source": "a measured one from the Crystallography Open Database", "space_group": "R-3c", "cell": {"a": 9.636, "c": 11.556}, "sites": [["Na", "6a", 0, 0, 0.25], ["Sr", "18e", 0.3574, 0, 0.25], ["Ir", "6b", 0, 0, 0], ["O", "36f", 0.0216, 0.1773, 0.4015]]}}, "notes_on_the_results": {"notes": ["The lowest orders lie so close that the rougher and the final runs rank them differently, so the kind of order isn't decided.", "Through its 6 O, Na shares faces with 2 Ir, edges with 9 Sr, and corners with 6 Sr. Through its 8 O, Sr shares faces with 4 Sr and 2 Ir, edges with 3 Na and 4 Sr, and corners with 2 Na, 4 Sr and 2 Ir. Through its 6 O, Ir shares faces with 2 Na and 6 Sr, and corners with 6 Sr.", "The relaxed crystal is itself among the listed phases, one from the Materials Project, and the Materials Project or the COD lists a sample in its space group.", "In its magnetic order, a distortion strains the crystal by up to 1.0% and shifts atoms by up to 0.05 Å, which is averaged out in the structure that is given. Before that averaging, Ir has 6 O (2 at 1.94, 2 at 2.01 and 2 at 2.02 Å).", "Spin–orbit coupling changes the gap by at most a third, and on average narrows the direct gaps by under a third of the least one, so the bands are taken not to be inverted by it. Its band edges weren't searched for again with spin–orbit coupling, so its gap with that may be too wide.", "Without a U, the gap in r²SCAN of a compound with moments on an open d shell can be several times too narrow.", "By the formula's charges, its Ir has four 5d electrons, and in an octahedron spin–orbit coupling usually leaves such an ion with no moment (J = 0). So the real crystal may well have no moments on Ir, and no order of them. In our tests K₂OsBr₆ and Ba₂YIrO₆ kept their moments even with the coupling, though both are really non-magnetic (Warzanowski et al., doi:10.1103/PhysRevB.108.125120, 2023; and Hammerath et al., arXiv:1707.06027, 2017)."]}, "run_times": {"relaxation_and_ground_state": ["The learned potential PET-MAD, first guess at the structure, which DFT may not use (22 atoms): 14 s on 4 vCPUs (AMD EPYC).", "Our DFT code, r²SCAN single point, 3 runs (22 atoms): from 14 s (108 k-points, light settings) to 23 s (32 k-points, spin-polarised) on 4 vCPUs (AMD EPYC), summing to 59 s.", "Our DFT code, r²SCAN single point, 18 runs (spin-polarised): from 9 s (22 atoms, 108 k-points, light settings) to 99 s (88 atoms, 32 k-points, light settings) on 16 vCPUs (AMD EPYC), summing to 13 min.", "Our DFT code, r²SCAN relaxation, 8 runs (spin-polarised): from 21 s (22 atoms, 128 k-points, 5 steps) to 5.6 min (88 atoms, 72 k-points, 5 steps) on 16 vCPUs (AMD EPYC), summing to 22 min.", "Our DFT code, r²SCAN single point with band energies, 3 runs (88 atoms, spin-polarised): from 1.9 min (12 k-points, bands at 15 k-points) to 3.6 min (32 k-points, bands at 50 k-points) on 16 vCPUs (AMD EPYC), summing to 8.7 min.", "Our DFT code, r²SCAN+SOC single point with band energies (88 atoms, 12 k-points, bands at 15 k-points): 2.5 h on 16 vCPUs (AMD EPYC).", "Together these used 52 vCPU-hours."]}}